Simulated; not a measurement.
{"series": "Binding of F⁻, to give Ti(IV) with n × fluoride, at a net charge of +4 − n", "what_changes": "the number of ligands, n", "about": "These values are gathered from the members' own records, and the series may have further members that aren't given here. A pair of members is compared in the methods that have both. The methods disagree on it if two put it in opposite orders, each by more than any stated margin, and it's otherwise too close to tell if one is within that margin. Signs are counted likewise. A percentage is null where the mean size is within the margin. Agreement between methods doesn't show that they're right.", "quantities": [{"quantity": "log₁₀ K of binding, with 12 outer waters", "methods_and_checks": ["Single points in def2-TZVPD and SMD water, with any CCSD(T) in a local approximation (DLPNO) and near its basis limit, on B3LYP-D4's structures and vibrations of the lowest forms that a learned potential proposed, at 25 °C. Any CCSD(T) has ωB97M-V's outer waters. All methods share their arrangements, which scatter by about 6 kJ/mol a solute, so small differences between members may be chance. Against 553 binding constants that were measured, or follow from measured constants, ωB97M-V's values with 12 outer waters were 2.5 powers of ten off on average (50% of their mean size), with a mean error of +1.8. The other methods' average misses were: PBE0-D3(BJ) 3.3, r²SCAN-D4 2.9, CCSD(T) 2.5 (on 131). Between like-charged cases that differ only in the ion or the ligand, the 2741 changes were off by 67% of their measured mean size, and 92% of the 1754 of a power of ten or more had the right sign. Within one oxidation state, the 2708 changes were off by 67% of their measured mean size, and 92% of the 1736 of a power of ten or more had the right sign. The check of ωB97M-V, whose marks were 2 powers of ten, 50% and 85%, was missed.", {"for": ["n = 1", "n = 2", "n = 3", "n = 4", "n = 5", "n = 6"], "about": "The local approximation can err more for a metal's oxo ions than for other species. On seven such reactions it was within 0.04 eV of canonical CCSD(T) for four, and off by 1.0, 2.2 and 2.3 powers of ten for the rest, the last being for HMnO₄'s pKa with no outer waters, which it puts at −2.0 against the canonical −4.3 (about 50% off)."}], "members": [{"member": "n = 1", "note": "[Ti(H₂O)₇]⁴⁺ + F⁻ ⇌ [TiF(H₂O)₅]³⁺ + 2 H₂O.", "ωB97M-V": 16.3, "PBE0-D3(BJ)": 18.1, "r²SCAN-D4": 16.0, "CCSD(T)": 20.8}, {"member": "n = 2", "note": "[TiF(H₂O)₅]³⁺ + F⁻ ⇌ [TiF₂(H₂O)₄]²⁺ + H₂O.", "ωB97M-V": 10.8, "PBE0-D3(BJ)": 10.1, "r²SCAN-D4": 10.0, "CCSD(T)": 13.0}, {"member": "n = 3", "note": "[TiF₂(H₂O)₄]²⁺ + F⁻ ⇌ [TiF₃(H₂O)₃]⁺ + H₂O.", "ωB97M-V": 7.1, "PBE0-D3(BJ)": 6.6, "r²SCAN-D4": 5.9, "CCSD(T)": 8.4}, {"member": "n = 4", "note": "[TiF₃(H₂O)₃]⁺ + F⁻ ⇌ [TiF₄(H₂O)₂] + H₂O.", "ωB97M-V": 7.2, "PBE0-D3(BJ)": 6.4, "r²SCAN-D4": 6.1, "CCSD(T)": 8.7}, {"member": "n = 5", "note": "[TiF₄(H₂O)₂] + F⁻ ⇌ [TiF₅(H₂O)]⁻ + H₂O.", "ωB97M-V": 6.3, "PBE0-D3(BJ)": 5.7, "r²SCAN-D4": 6.0, "CCSD(T)": 7.4}, {"member": "n = 6", "note": "[TiF₅(H₂O)]⁻ + F⁻ ⇌ [TiF₆]²⁻ + H₂O.", "ωB97M-V": 2.2, "PBE0-D3(BJ)": 1.3, "r²SCAN-D4": 0.9, "CCSD(T)": 3.3}, {"member": "n = 7", "note": "[TiF₆]²⁻ + F⁻ ⇌ [TiF₇]³⁻. Its record lists a doubt.", "ωB97M-V": -13.4, "PBE0-D3(BJ)": -17.1, "r²SCAN-D4": -13.3}], "agreement": {"margin": 0.5, "all methods": {"on_each_member's_sign": {"agree": 7, "disagree": 0}, "on_each_pair's_order": {"agree": 18, "disagree": 0, "too_close_to_tell": 3}}, "PBE0-D3(BJ) against ωB97M-V": {"on_each_member's_sign": {"agree": 7, "disagree": 0}, "on_each_pair's_order": {"agree": 20, "disagree": 0, "too_close_to_tell": 1}, "mean_difference": -0.771, "mean_absolute_difference_as_percent_of_the_mean_size": 14.2, "mean_absolute_difference_in_changes_between_members_as_percent_of_their_mean_size": 16.3}, "r²SCAN-D4 against ωB97M-V": {"on_each_member's_sign": {"agree": 7, "disagree": 0}, "on_each_pair's_order": {"agree": 18, "disagree": 0, "too_close_to_tell": 3}, "mean_difference": -0.7, "mean_absolute_difference_as_percent_of_the_mean_size": 8.1, "mean_absolute_difference_in_changes_between_members_as_percent_of_their_mean_size": 6.3}, "CCSD(T) against ωB97M-V": {"on_each_member's_sign": {"agree": 6, "disagree": 0}, "on_each_pair's_order": {"agree": 14, "disagree": 0, "too_close_to_tell": 1}, "mean_difference": 1.95, "mean_absolute_difference_as_percent_of_the_mean_size": 23.4, "mean_absolute_difference_in_changes_between_members_as_percent_of_their_mean_size": 24.4}}}, {"quantity": "log₁₀ K of binding, with no outer waters", "methods_and_checks": ["Single points in def2-TZVPD and SMD water, with any CCSD(T) in a local approximation (DLPNO) and near its basis limit, on B3LYP-D4's structures and vibrations of the lowest forms that a learned potential proposed, at 25 °C. Each species' form was chosen by ωB97M-V, allowing for outer waters, and so needn't be its lowest without them, or in another method. Against 553 binding constants that were measured, or follow from measured constants, ωB97M-V's values with no outer waters were 9.3 powers of ten off on average (185% of their mean size), with a mean error of +9.3. The other methods' average misses were: PBE0-D3(BJ) 10.0, r²SCAN-D4 10.1, LC-ωPBE-D3(BJ) 10.4, CCSD(T) 9.1 (on 188). Between like-charged cases that differ only in the ion or the ligand, the 2741 changes were off by 121% of their measured mean size, and 93% of the 1754 of a power of ten or more had the right sign. Within one oxidation state, the 2708 changes were off by 120% of their measured mean size, and 93% of the 1736 of a power of ten or more had the right sign. The check of ωB97M-V, whose marks were 2 powers of ten, 50% and 85%, was missed.", {"for": ["n = 1", "n = 2", "n = 3", "n = 4", "n = 5", "n = 6"], "about": "The local approximation can err more for a metal's oxo ions than for other species. On seven such reactions it was within 0.04 eV of canonical CCSD(T) for four, and off by 1.0, 2.2 and 2.3 powers of ten for the rest, the last being for HMnO₄'s pKa with no outer waters, which it puts at −2.0 against the canonical −4.3 (about 50% off)."}], "members": [{"member": "n = 1", "note": "[Ti(H₂O)₇]⁴⁺ + F⁻ ⇌ [TiF(H₂O)₅]³⁺ + 2 H₂O.", "ωB97M-V": 36.9, "PBE0-D3(BJ)": 37.5, "r²SCAN-D4": 37.4, "LC-ωPBE-D3(BJ)": 37.5, "CCSD(T)": 41.4}, {"member": "n = 2", "note": "[TiF(H₂O)₅]³⁺ + F⁻ ⇌ [TiF₂(H₂O)₄]²⁺ + H₂O.", "ωB97M-V": 35.4, "PBE0-D3(BJ)": 35.5, "r²SCAN-D4": 36.8, "LC-ωPBE-D3(BJ)": 34.9, "CCSD(T)": 37.6}, {"member": "n = 3", "note": "[TiF₂(H₂O)₄]²⁺ + F⁻ ⇌ [TiF₃(H₂O)₃]⁺ + H₂O.", "ωB97M-V": 31.5, "PBE0-D3(BJ)": 31.6, "r²SCAN-D4": 32.8, "LC-ωPBE-D3(BJ)": 30.8, "CCSD(T)": 32.8}, {"member": "n = 4", "note": "[TiF₃(H₂O)₃]⁺ + F⁻ ⇌ [TiF₄(H₂O)₂] + H₂O.", "ωB97M-V": 25.9, "PBE0-D3(BJ)": 26.1, "r²SCAN-D4": 27.3, "LC-ωPBE-D3(BJ)": 25.2, "CCSD(T)": 27.4}, {"member": "n = 5", "note": "[TiF₄(H₂O)₂] + F⁻ ⇌ [TiF₅(H₂O)]⁻ + H₂O.", "ωB97M-V": 19.1, "PBE0-D3(BJ)": 19.1, "r²SCAN-D4": 20.0, "LC-ωPBE-D3(BJ)": 18.3, "CCSD(T)": 20.2}, {"member": "n = 6", "note": "[TiF₅(H₂O)]⁻ + F⁻ ⇌ [TiF₆]²⁻ + H₂O.", "ωB97M-V": 15.0, "PBE0-D3(BJ)": 14.9, "r²SCAN-D4": 15.7, "LC-ωPBE-D3(BJ)": 14.3, "CCSD(T)": 16.2}, {"member": "n = 7", "note": "[TiF₆]²⁻ + F⁻ ⇌ [TiF₇]³⁻. Its record lists a doubt.", "ωB97M-V": -17.2, "PBE0-D3(BJ)": -18.9, "r²SCAN-D4": -15.8, "LC-ωPBE-D3(BJ)": -19.7}], "agreement": {"margin": 0.5, "all methods": {"on_each_member's_sign": {"agree": 7, "disagree": 0}, "on_each_pair's_order": {"agree": 21, "disagree": 0}}, "PBE0-D3(BJ) against ωB97M-V": {"on_each_member's_sign": {"agree": 7, "disagree": 0}, "on_each_pair's_order": {"agree": 21, "disagree": 0}, "mean_difference": -0.114, "mean_absolute_difference_as_percent_of_the_mean_size": 1.5, "mean_absolute_difference_in_changes_between_members_as_percent_of_their_mean_size": 3.5}, "r²SCAN-D4 against ωB97M-V": {"on_each_member's_sign": {"agree": 7, "disagree": 0}, "on_each_pair's_order": {"agree": 21, "disagree": 0}, "mean_difference": 1.09, "mean_absolute_difference_as_percent_of_the_mean_size": 4.2, "mean_absolute_difference_in_changes_between_members_as_percent_of_their_mean_size": 2.1}, "LC-ωPBE-D3(BJ) against ωB97M-V": {"on_each_member's_sign": {"agree": 7, "disagree": 0}, "on_each_pair's_order": {"agree": 21, "disagree": 0}, "mean_difference": -0.757, "mean_absolute_difference_as_percent_of_the_mean_size": 3.6, "mean_absolute_difference_in_changes_between_members_as_percent_of_their_mean_size": 4.6}, "CCSD(T) against ωB97M-V": {"on_each_member's_sign": {"agree": 6, "disagree": 0}, "on_each_pair's_order": {"agree": 15, "disagree": 0}, "mean_difference": 1.97, "mean_absolute_difference_as_percent_of_the_mean_size": 7.2, "mean_absolute_difference_in_changes_between_members_as_percent_of_their_mean_size": 12.3}}}, {"quantity": "the product's shortest bond from the centre to that ligand, in Å", "methods_and_checks": ["B3LYP-D4 in C-PCM water, with no outer waters. Each species' form was chosen by ωB97M-V, allowing for outer waters, and so needn't be its lowest without them, or in another method."], "members": [{"member": "n = 1", "note": "In [TiF(H₂O)₅]³⁺.", "B3LYP-D4": 1.748}, {"member": "n = 2", "note": "In [TiF₂(H₂O)₄]²⁺.", "B3LYP-D4": 1.761}, {"member": "n = 3", "note": "In [TiF₃(H₂O)₃]⁺.", "B3LYP-D4": 1.779}, {"member": "n = 4", "note": "In [TiF₄(H₂O)₂].", "B3LYP-D4": 1.796}, {"member": "n = 5", "note": "In [TiF₅(H₂O)]⁻.", "B3LYP-D4": 1.814}, {"member": "n = 6", "note": "In [TiF₆]²⁻.", "B3LYP-D4": 1.883}, {"member": "n = 7", "note": "In [TiF₇]³⁻.", "B3LYP-D4": 1.898}]}]}